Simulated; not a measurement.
{"formula": "SrAu4ZnAl2", "space_group": "R-3m", "property": "relaxed structure and formation energy", "method": {"name": "r²SCAN", "program": "our DFT code", "known_error": "On alloys and other crystals with few anions or none in our tests, it missed measured formation enthalpies by 0.05 eV per atom and volumes by 1.5% on average. Its competing phases and elements may have used any of our builds. Put on one zero, their energies agreed within 0.13 meV per atom in nine of ten, but about one magnetic run in fifty ended in another state."}, "notes": ["A learned potential took the relaxation's first steps, and DFT finished it. No distortion of lower symmetry was looked for, except any that an order of spins or orbitals brings, so the crystal may be unstable against one.", "The values with spin–orbit coupling rest on a further run, with no atom moved. All the others leave it out. In our tests on six compounds, our DFT code and VASP differed by 0.01 eV per atom on average in the coupling's effect on the formation energy.", "The hull is built from a list of measured and predicted phases of these elements, in the same method. Most of those were relaxed by a learned potential and then loosely by DFT, which in a few left the potential's cell as it was.", "In our tests the cohesive energies of 22 transition metals missed by 0.4 eV per atom on average, and a compound carries its elements' errors in proportion.", "The states at the Fermi level are averaged over about 0.1 eV.", "A label such as Au1 counts that element's sites, in the structure's order.", "The formation energy is relative to fcc Sr (ferromagnetic in r²SCAN, unlike the real metal; the moments lower that metal by about 8 meV per Sr atom), fcc Au, hcp Zn and fcc Al.", "Our list of phases has no other structure of this formula, so none was compared."], "values": {"formation_energy_eV_per_atom": -0.485, "energy_above_hull_meV_per_atom": 97, "cohesive_energy_eV_per_atom": 3.5, "band_gap_eV": 0.0, "states_at_fermi_level_per_eV_per_atom": 0.32, "unenhanced_sommerfeld_coefficient_mJ_per_K2_per_mol_of_atoms": 0.76, "density_g_per_cm3": 10.46, "volume_Å3_per_atom": 19.74, "magnetic_order": "none", "formation_energy_with_spin_orbit_eV_per_atom": -0.499, "band_gap_with_spin_orbit_eV": 0.0, "states_at_fermi_level_with_spin_orbit_per_eV_per_atom": 0.34, "dimensions_of_bonding": 3, "is_polar": false, "nearest_neighbours_Å": {"Au–Al": 2.62, "Au–Zn": 2.67, "Sr–Au": 3.27}, "neighbours": {"Sr": "6 Au at 3.27 Å and 6 Al at 3.71 Å", "Au1": "3 Zn at 2.68 Å, 4 Al (3 at 2.79 and 1 at 2.88 Å) and 6 Au (3 at 3.06 and 3 at 3.11 Å)", "Au2": "3 Al at 2.62 Å, 1 Zn at 2.67 Å, 3 Au at 3.11 Å and 3 Sr at 3.27 Å", "Zn": "8 Au (2 at 2.67 and 6 at 2.68 Å) [cube]", "Al": "7 Au (3 at 2.62, 3 at 2.79 and 1 at 2.88 Å), 3 Zn at 3.24 Å and 3 Sr at 3.71 Å"}, "lowest_mixture_of_other_formulas": [{"formula": "SrAu3Al2", "space_group": "Pnma", "share_of_atoms": 0.75, "formation_energy_eV_per_atom": -0.698, "structure_is_from": "the Materials Project"}, {"formula": "AuZn", "space_group": "P2_13", "share_of_atoms": 0.25, "formation_energy_eV_per_atom": -0.232, "structure_is_by_analogy": true}], "energy_above_that_mixture_meV_per_atom": 97}, "structure": {"cell": {"a": 4.392, "c": 28.364}, "sites": [["Sr", "3a", 0, 0, 0], ["Au", "6c", 0, 0, 0.1363], ["Au", "6c", 0, 0, 0.4059], ["Zn", "3b", 0, 0, 0.5], ["Al", "6c", 0, 0, 0.2377]], "relaxed_in": "r²SCAN", "before_relaxation": {"source": "a calculated one from the Alexandria database", "space_group": "R-3m", "cell": {"a": 4.43, "c": 28.634}, "sites": [["Sr", "3a", 0, 0, 0], ["Au", "6c", 0, 0, 0.1349], ["Au", "6c", 0, 0, 0.4048], ["Zn", "3b", 0, 0, 0.5], ["Al", "6c", 0, 0, 0.2391]]}}, "notes_on_the_results": {"notes": ["The AuZn in the mixture lies 10 meV per atom below a measured form, which is in space group Pm-3m (COD 1510322).", "No lower state came from starting with parallel spins."]}, "run_times": {"relaxation_and_ground_state": ["The learned potential PET-MAD, first guess at the structure, which DFT may not use (8 atoms): 10 s on 4 vCPUs (AMD EPYC).", "Our DFT code, r²SCAN single point, 5 runs (8 atoms): from 9 s (64 k-points, spin-polarised) to 22 s (722 k-points) on 4 vCPUs (Intel Xeon), summing to 71 s.", "Our DFT code, r²SCAN relaxation (8 atoms, 338 k-points, 6 steps): 7 s on 16 vCPUs (AMD EPYC).", "Our DFT code, r²SCAN single point with band energies (8 atoms, 338 k-points, bands at 156 k-points): 6 s on 16 vCPUs (AMD EPYC).", "Our DFT code, r²SCAN single point with density of states (8 atoms, 121 k-points, 968-point k-mesh for the density of states): 16 s on 4 vCPUs (Intel Xeon).", "Our DFT code, r²SCAN+SOC single point with density of states (8 atoms, 121 k-points, 968-point k-mesh for the density of states): 17 s on 16 vCPUs (AMD EPYC).", "Together these used 14 vCPU-minutes."]}}